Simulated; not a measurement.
{"formula": "Cr2P5O16", "space_group": "P2/c", "property": "Bader charges", "method": {"name": "r²SCAN+U (U = 1 eV on Cr), with Bader's analysis of the density", "program": "our DFT code", "known_error": "In our tests on over 100 crystals, our DFT code's and VASP's mean charges of an element differed by 0.01 e in the median, and by about 0.3 e at most, in perchlorates, where our DFT code's match a calculation with all the electrons."}, "notes": ["Sites are numbered by element in the order of the structure's list, and are given only where an element's atoms differ by 0.05 e or more.", "A Bader charge is not an oxidation state: in a salt it's usually smaller, and in an alloy it also counts how the atoms share the space.", "Our own script averages the atoms' charges, and gives any maximum of the density on a bond between two like atoms of a non-metal or metalloid to those atoms.", "The remaining notes are on the crystal's structure and ground state.", "In our tests on oxides, the gap in r²SCAN with a U missed measured ones by 0.5 eV on average, and was about as often too wide as too narrow.", "r²SCAN+U can choose the wrong magnetic order, or give one to a crystal that really has none."], "caution": "The crystal's structure or ground state is in some doubt; see the notes after the results.", "values": {"mean_charges_e": {"Cr": 2.13, "P": 3.9, "O": -1.48}, "charges_of_unlike_sites_e": {"O1": -1.38, "O2": -1.47, "O3": -1.47, "O4": -1.59, "O5": -1.59, "O6": -1.44, "O7": -1.48, "O8": -1.45}, "mean_basin_volumes_Å3": {"Cr": 7.1, "P": 2.8, "O": 15.7}}, "structure": {"cell": {"a": 4.975, "b": 6.661, "c": 18.643, "beta": 90.76}, "sites": [["Cr", "4g", 0.2454, 0.1815, 0.4072], ["P", "2e", 0, 0.261, 0.25], ["P", "4g", 0.2444, 0.1248, 0.5764], ["P", "4g", 0.2643, 0.4605, 0.1309], ["O", "4g", 0.0454, 0.0502, 0.9294], ["O", "4g", 0.0671, 0.3585, 0.0821], ["O", "4g", 0.1482, 0.1427, 0.3056], ["O", "4g", 0.2046, 0.4107, 0.213], ["O", "4g", 0.2229, 0.3061, 0.633], ["O", "4g", 0.336, 0.2152, 0.5063], ["O", "4g", 0.4342, 0.0227, 0.111], ["O", "4g", 0.4429, 0.4216, 0.3816]], "relaxed_in": "r²SCAN+U (U = 1 eV on Cr)", "starting_structure": "a calculated one from the Materials Project"}, "ground_state": {"method": "r²SCAN+U", "program": "our DFT code", "energy_above_hull_meV_per_atom": 9, "magnetic_order": "ferromagnetic", "kind_of_order_is_decided_in_this_method": false}, "notes_on_the_results": {"notes": ["The basins leave out 9% of the cell, where the density is under 0.001 electrons per bohr³.", "The remaining notes are on the crystal's structure and ground state.", "The magnetic order is undecided, since the lowest states are too close to rank with confidence."]}, "run_times": {"this_property": ["Our DFT code, r²SCAN+U single point with Bader charges (46 atoms, 60 k-points, spin-polarised): 99 s on 16 vCPUs (AMD EPYC)."]}}